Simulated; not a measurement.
{"formula": "BaMnBiF", "space_group": "P4/nmm", "property": "electric field gradients and quadrupole couplings", "method": {"name": "r²SCAN+rVV10", "program": "dft", "known_error": "In our tests on 74 crystals, none a known magnet or with a U, 83 quadrupole couplings lay typically 10% from the measured ones, but small ones can be far off, and in four salts with nearly degenerate d orbitals Fe's Mössbauer splittings were mostly 1.6 to 3 times too large."}, "notes": ["The gradients are for atoms at rest. Vzz is the tensor's principal value of largest size. A coupling is the size of eQVzz/h, for the isotope's tabulated quadrupole moment Q (Stone, IAEA, INDC(NDS)-0833, 2021, and for Bi arXiv:2503.19488). The gradients are calculated with harder PAW data than usual, which can change the gradients at elements other than Bi by about a tenth.", "Spin–orbit coupling is left out, which can move the gradients at and beside Bi. In our tests it moved some heavy elements' by next to nothing, and Bi's in Bi₂Se₃ by over half.", "The gradients are those of the magnetic state, whose order, uneven filling of the orbitals or slight distortion can give a site a gradient or an asymmetry that the structure's symmetry forbids. Where it makes a site's atoms differ, the largest is given. An NQR line leaves out the hyperfine field of that order, which would split it.", "The remaining notes are on the crystal's structure and ground state.", "Without spin–orbit coupling, the gap in r²SCAN+rVV10 of a compound of Pb, Bi or Po can be far wider than the real one, as it is in PbTe and Bi₂Te₃.", "With spin–orbit coupling a gap in r²SCAN+rVV10 is usually too narrow, so it needn't be nearer the real one than the gap without.", "r²SCAN+rVV10 can choose the wrong magnetic order, or give one to a crystal that really has none."], "structure": {"origin_choice": 2, "cell": {"a": 4.526, "c": 9.79}, "sites": [["Ba", "2c", 0.25, 0.25, 0.358], ["Mn", "2a", 0.75, 0.25, 0], ["Bi", "2c", 0.25, 0.25, 0.8259], ["F", "2b", 0.75, 0.25, 0.5]], "relaxed_in": "r²SCAN+rVV10", "starting_structure": "a calculated one from the Open Quantum Materials Database"}, "values": {"sites": {"Ba": {"Vzz_1e21_V_per_m2": 4.39, "asymmetry": 0.0, "isotope": "137Ba", "quadrupole_coupling_size_MHz": 25.1, "highest_NQR_line_MHz": 12.5}, "Mn": {"Vzz_1e21_V_per_m2": 0.76, "asymmetry": 0.0, "isotope": "55Mn", "quadrupole_coupling_size_MHz": 6.07, "highest_NQR_line_MHz": 1.82}, "Bi": {"Vzz_1e21_V_per_m2": -5.03, "asymmetry": 0.0, "Vzz_axis": "along c", "isotope": "209Bi", "quadrupole_coupling_size_MHz": 51.3, "highest_NQR_line_MHz": 8.55}, "F": {"Vzz_1e21_V_per_m2": -0.22, "asymmetry": 0.0}}}, "ground_state": {"method": "r²SCAN+rVV10", "program": "dft", "energy_above_hull_meV_per_atom": 0, "magnetic_order": "antiferromagnetic"}, "notes_on_the_results": {"notes": ["By Löwdin's projections, Bi's p orbital along the axis of Vzz holds 1.44 electrons, and the two across it 1.40 each on average. These counts move charge from anions to cations, so they compare only between sites with like neighbours, and to about 0.03 electron. In our tests an imbalance of under 0.2 electron followed the gradient poorly."]}, "run_times": {"this_property": ["r²SCAN+rVV10 single point with electric field gradients (16 atoms, 98 k-points, spin-polarised, 800 eV cutoff): 32 s on 16 vCPUs (AMD EPYC).", "r²SCAN+rVV10 single point (16 atoms, 98 k-points, spin-polarised): 22 s on 16 vCPUs (AMD EPYC).", "Together these used 14 vCPU-minutes."]}}